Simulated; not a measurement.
{"material": "P6/mmm BaAg₅(0001) on Pm-3m SrTl(111)", "family": "joints between two conductors", "design": {"substrate": "SrTl", "film": "BaAg5", "fit": 1}, "method": "One abrupt interface between two stoichiometric slabs in vacuum, at 0 K, with the film strained to the substrate. Indices are on the axes of each space group's standard setting. Each crystal was relaxed beforehand in r²SCAN+rVV10 in VASP. The learned potential PET-MAD ranked its faces and endings, and with D3 chose the arrangement, and but for magnetic metals and some other magnets set the film's thinning and inner displacements and each slab's far face, which DFT holds as they are. r²SCAN+rVV10 in our DFT code (PAW, 480 eV, dipole correction) relaxed up to 6 Å on each side of the interface, and the same atoms of each slab alone, for up to three pairs of endings. The values are those of the pair with the highest work of separation less the cost of its two cuts, which is the potential's less what the bare slabs gain in DFT.", "check_against_measurements": {"summary": "The works were compared with published values for 30 pairs. The 6 pairs of solid elements, whose values rest on estimated surface energies, were 0.27 J/m² off (root mean square), but the 24 of a metal on a carbide, nitride or boride, mostly measured as liquid drops and then raised by 28% (the median by which the solid metals' calculated surface energies exceed their liquids' measured surface tensions), were 1.3 J/m² too high on average, and their differences hardly beat predicting none (1.15 against 1.26 J/m²). The work functions of 41 faces, nearly all of elements, were 0.31 eV off, and 0.11 eV too low on average. Works between other compounds, and the distance, are unchecked. About a fifth of the library was added after this comparison: most of its magnets, ordered alloys and semimetals, every crystal of over 24 atoms, and those with Pr, Nd or a noble gas.", "properties": {"work of separation": {"bar": "missed, with an error in a change of 1.18 J/m², against a bar of 0.45 and 1.44 for predicting no change", "least_change_taken_as_resolved": "1.45 J/m²"}, "contact potential": {"bar": "missed, with an error in a change of 0.41 eV, against a bar of 0.30 and 0.82 for predicting no change", "least_change_taken_as_resolved": "0.45 eV"}}}, "warnings": ["Nothing tests how far the two crystals would react in time, or whether this interface could be grown. Other faces, endings or oxygen contents can give very different values."], "substrate": {"formula": "SrTl", "space_group": "Pm-3m", "lattice_lengths_A": [4.033, 4.033, 4.033], "face": "(111)", "cells_in_the_ending": 1, "outer_planes_before_relaxing": "Tl, Sr at 1.2 Å, Tl at 2.3 Å", "on_the_relaxed_bare_face": "each element's outermost atom lies at a depth of 0.0 Å for Tl and 0.8 Å for Sr", "bare_work_function_eV": 3.55}, "film": {"formula": "BaAg5", "space_group": "P6/mmm", "lattice_lengths_A": [5.825, 5.825, 4.541], "face": "(0001)", "cells_in_the_ending": 1, "outer_planes_before_relaxing": "Ag₃, BaAg₂ at 2.3 Å", "on_the_relaxed_bare_face": "each element's outermost atom lies at a depth of 0.0 Å for Ag and 2.1 Å for Ba", "note": "The lattice lengths are the unstrained crystal's, and the bare levels the strained film's.", "bare_work_function_eV": 4.21}, "fit": "1 cell of BaAg₅(0001) on 1 of SrTl(111), with [2-1-10] along [10-1], in 28.2 Å² and 28 atoms; the film is strained by −2.1% and −2.1% in the plane and +2.1% along its normal", "values": {"work_of_separation_J_per_m2": 1.71, "shortest_distance_across_A": 3.2, "contact_potential_eV": 0.66}, "standard_errors": {"work_of_separation_J_per_m2": 0.03, "contact_potential_eV": 0.52, "shortest_distance_across_A": 0.09}, "definitions": {"work_of_separation_J_per_m2": "The energy to part the interface into two relaxed slabs, with the film still strained.", "shortest_distance_across_A": "The shortest distance between an atom of the substrate and one of the film.", "contact_potential_eV": "The film's work function less the substrate's, on the bare faces that join.", "standard_errors": "Rough allowances for tied endings, a field in a slab, charge in r²SCAN's bands or a semimetal's gap on the k-mesh. They aren't statistical, and leave out the method's own error."}, "search": ["the learned potential PET-MAD, with D3's dispersion, relaxed 32 placings of 4 pairs of endings, and has a work of separation of 1.75 J/m² for this one", "SrTl ends, before relaxing and in one cell of its face, in Tl, Sr at 1.2 Å, Tl at 2.3 Å", "BaAg₅ ends, before relaxing and in one cell of its face, in Ag₃, BaAg₂ at 2.3 Å"], "other_endings": ["in the same DFT with SrTl ending in Sr, Tl at 1.2 Å, Sr at 2.3 Å, which ranks 0.06 J/m² behind: contact potential +1.71 eV and work of separation 1.66 J/m², with a bare work function of 2.50 eV for SrTl and Ag–Tl nearest across (its joined cell's furthest atom, of Sr, moved 0.21 Å)", "in the same DFT with BaAg₅ ending in BaAg₂, Ag₃ at 2.3 Å, which ranks 0.25 J/m² behind: contact potential −0.75 eV and work of separation 1.46 J/m², with a bare work function of 2.79 eV for BaAg₅ and Ag–Tl nearest across (its joined cell's furthest atom, of Ba, moved 0.53 Å)", "another pair of endings ties with the first, in this ranking or in the potential's alone, so its values could have come first"], "bonding": "shortest distance across 3.20 Å (Ag–Tl, the film's atom first); contacts within 1.17 times their covalent radii and 0.7 Å of both atoms' shortest: Ag–Tl 21.3 per nm² at 3.20–3.23 Å, Ag–Sr 10.6 per nm² at 3.20–3.22 Å, Ba–Tl 3.5 per nm² at 3.66 Å", "structure": {"cell_A": [[5.704, 0.0, 0.0], [-2.852, 4.939, 0.0], [0.0, 0.0, 38.4]], "symbols": "Sr Tl Sr Tl Sr Tl Sr Tl Sr Tl Ba Ag Ag Ag Ag Ag Ba Ag Ag Ag Ag Ag Ba Ag Ag Ag Ag Ag", "substrate_atoms": 10, "positions_from_the_learned_potential_A": [[2.85, 1.65, 7.3], [0.0, 0.01, 8.39], [0.0, 3.3, 9.59], [2.85, 1.65, 10.73], [2.85, 4.94, 11.92], [-0.0, 3.3, 13.01], [2.85, 1.65, 14.18], [-0.0, 0.0, 15.7], [-0.0, 3.29, 16.43], [2.84, 1.62, 17.64], [2.83, 1.6, 31.1], [2.84, 4.89, 30.71], [-0.02, 3.24, 30.7], [-0.01, 1.59, 28.41], [-1.44, 4.07, 28.41], [1.41, 4.06, 28.41], [2.84, 1.59, 26.1], [2.84, 4.88, 26.1], [-0.01, 3.24, 26.1], [-0.01, 1.59, 23.79], [-1.44, 4.06, 23.78], [1.41, 4.06, 23.78], [2.84, 1.59, 21.36], [2.84, 4.9, 21.49], [-0.02, 3.23, 21.47], [-0.02, 1.57, 19.12], [-1.45, 4.08, 19.14], [1.43, 4.07, 19.15]], "relaxed_positions_A": [[2.85, 1.65, 7.3], [0.0, 0.01, 8.39], [0.0, 3.3, 9.59], [2.85, 1.65, 10.73], [2.85, 4.94, 11.92], [-0.0, 3.29, 13.05], [2.87, 1.63, 14.19], [0.03, -0.03, 15.53], [0.02, 3.27, 16.45], [2.84, 1.62, 17.71], [2.81, 1.62, 31.16], [2.82, 4.92, 30.76], [-0.04, 3.26, 30.76], [-0.03, 1.61, 28.47], [-1.46, 4.09, 28.46], [1.39, 4.08, 28.47], [2.82, 1.61, 26.16], [2.82, 4.91, 26.16], [-0.04, 3.26, 26.16], [-0.03, 1.61, 23.83], [-1.45, 4.08, 23.85], [1.39, 4.08, 23.83], [2.84, 1.6, 21.37], [2.85, 4.89, 21.55], [-0.04, 3.26, 21.52], [-0.02, 1.59, 19.2], [-1.46, 4.09, 19.19], [1.42, 4.09, 19.21]], "largest_force_eV_per_A": 0.014}, "run_times": ["structure search with the learned potential PET-MAD and D3 (28 atoms): 74 s on 16 vCPUs (AMD EPYC).", "r²SCAN+rVV10 relaxation of a slab in our DFT code, 7 runs (10 to 28 atoms): 16 to 97 s each on 16 vCPUs (AMD EPYC).", "r²SCAN+rVV10 single point of a slab in our DFT code, 7 runs (10 to 28 atoms): 15 to 90 s each on 16 vCPUs (AMD EPYC)."]}